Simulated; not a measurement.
{"formula": "La3ZnGe3", "space_group": "Imm2", "property": "magnetic ground state among collinear orders", "method": {"name": "r²SCAN", "program": "dft", "known_error": "On metals with no moment on V to Ni or in an f shell in our tests, it told rightly whether a magnet has a net moment or is an antiferromagnet in 4 of 7, gave moments to 7 of 18 that have no magnetic order, and made weak magnets' moments several times too large. Its competing phases and elements may have used any of our builds. Put on one zero, their energies agreed within 0.13 meV per atom in nine of ten, but about one magnetic run in fifty ended in another state."}, "notes": ["The moments are spins alone, and a site's is that within a sphere whose radius is about 0.4 of its atom's shortest bond.", "A label such as La1 counts that element's sites, in the structure's order.", "r²SCAN can give a metal moments that are too large, or that the real one lacks, and can choose the wrong order."], "caution": "Some of these results are doubtful; see the notes after them.", "values": {"magnetic_order": "antiferromagnetic", "kind_of_order_is_decided_in_this_method": false, "net_moment_μB_per_formula_unit": 0.0, "site_moments_μB": {"La1": [0.18, -0.18], "La2": [0.18, -0.18]}, "list_of_orders": [{"order": "the ground state's order (spins opposed in all of the La1–La2 pairs at 7.02 Å and none at 7.49 Å)", "energy_meV_per_magnetic_atom": -4.6}, {"order": "parallel spins", "energy_meV_per_magnetic_atom": 0}, {"order": "spins opposed in all of the La1–La2 pairs at 7.02 Å and all at 7.49 Å (0.2 μB on only half of the La)", "energy_meV_per_magnetic_atom": 8.8}, {"order": "no moments", "energy_meV_per_magnetic_atom": 49}]}, "structure": {"cell": {"a": 4.167, "b": 4.506, "c": 18.975}, "sites": [["La", "2a", 0, 0, 0], ["La", "2a", 0, 0, 0.3697], ["La", "2b", 0, 0.5, 0.6814], ["Zn", "2b", 0, 0.5, 0.2518], ["Ge", "2a", 0, 0, 0.5414], ["Ge", "2a", 0, 0, 0.8228], ["Ge", "2b", 0, 0.5, 0.1232]], "relaxed_in": "r²SCAN", "starting_structure": "a calculated one from the Alexandria database"}, "ground_state": {"method": "r²SCAN", "program": "dft", "energy_above_hull_meV_per_atom": 37}, "notes_on_the_results": {"notes": ["By their coarse meshes of k-points, the list's energies can be several meV off.", "The magnetic order is undecided, since the lowest states are too close to rank with confidence. One of them has a net moment of 1.2 μB per formula unit, and the values are for another. Spins are parallel out to 6.14 Å, and opposed in all of the La1–La2 pairs at 7.02 Å and in none at 7.09 Å. The spins form (001) layers 2.5 to 7.0 Å apart, two up and two down.", "This is the lowest state found from 12 collinear starts. The list's distances and energies, per magnetic atom, are from rougher runs with fewer k-points, on the structure relaxed from parallel spins. With the full k-points, and relaxed only where that promised a gain, this state lies 3.5 meV per magnetic atom below parallel spins. Relaxing this order promised next to no gain, so its structure is the one to which the parallel start relaxed. The atoms that count as magnetic here are 2/3 of the La."]}}